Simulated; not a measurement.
{"formula": "KMgF3", "space_group": "Pm-3m", "property": "point defect", "of": {"defect": "interstitial H"}, "method": {"name": "DD-RSH-CAM supercell at one k-point, with the atoms held where r²SCAN left them after a search in PBEsol, and corrected for its size", "program": "VASP 6.6.1, with our DFT code for the band gap and the permittivities, and pydefect 0.10.1 for the correction", "known_error": "Hydrogen's levels were 0.13 eV from measured ones on average in eight semiconductors, though in wide gaps it came out deep where a shallow state is also seen."}, "notes": ["Charges from +1 to −1 were calculated, in a supercell of 60 atoms whose images lie 9.8 Å apart. There, at one mean-value k-point, away from Γ, VASP relaxed nine defect structures with PBEsol, and then, with r²SCAN, the best at each charge that the defect held. A relaxation stops, often at its first step in the second functional, once it is predicted to gain under 4 meV more in the first or 8 meV in the second, and that gain is counted. One that runs out of steps may have up to 50 meV left. The size correction (after Kumagai and Oba) uses a static permittivity of 6.2.", "Only its likeliest places were calculated, so a lower one may have been missed. Only the nearest neighbours are listed, so longer bonds may be left out.", "In our tests on seven alkali halides, DD-RSH-CAM's gap was within 0.45 eV of the measured one in five, and 0.8 and 1.3 eV too wide in the two fluorides. So this gap may be too wide, and levels may lie nearer one edge or both than is given.", "The remaining notes are on the crystal's structure and ground state.", "The gap of a halide in r²SCAN is typically 25 to 35% too narrow, by our tests."], "caution": "Some of these results are doubtful; see the notes after them.", "values": {"host_band_gap_eV": 14.03, "stable_charges": [1, -1], "further_charges_may_be_stable": true, "transition_levels": [{"charges": "+1/-1", "above_valence_band_eV": 9.78, "below_conduction_band_eV": 4.25}]}, "structure": {"cell": {"a": 3.981}, "sites": [["K", "1a", 0, 0, 0], ["Mg", "1b", 0.5, 0.5, 0.5], ["F", "3c", 0, 0.5, 0.5]], "relaxed_in": "r²SCAN", "starting_structure": "a measured one from the Crystallography Open Database"}, "ground_state": {"method": "r²SCAN", "program": "our DFT code", "energy_above_hull_meV_per_atom": 0, "magnetic_order": "none"}, "notes_on_the_results": {"notes": ["VASP then ran DD-RSH-CAM on three of the defect's structures and on the perfect cell, with the atoms held. Those are the states that were stable in r²SCAN or might become so, and the hybrid hasn't tested any other charge. The valence-band top is the perfect cell's highest level, moved by r²SCAN's step from its k-point to the true top, and the gap of 14.0 eV is DD-RSH-CAM's by our DFT code. DD-RSH-CAM's share of exact exchange falls from 100% at short range to 49% at long range, which is the inverse of the crystal's electronic permittivity, and is half way between at 0.3 Å.", "As the Fermi level rises through the gap, the defect's charge goes from +1 to −1. (+1/−1) lies 9.78 eV above the valence-band top and 4.25 eV below the conduction-band bottom. It takes more than one electron at once, but there the charge 0 lies 0.07 eV higher, so near that a negative U isn't shown.", "Counting from the valence-band top, the study from r²SCAN's energies, in HSE06's gap of 9.6 eV, has (+1/0) at 6.46 eV; (0/−1) at 6.60 eV. That puts (+1/0) 3.15 eV and (0/−1) 3.01 eV below HSE06's conduction-band bottom.", "At a charge of +1, it has 2 F at 1.15 Å. At a charge of −1, it has 2 Mg at 2.01 to 2.03 Å, 3 F at 2.13 to 2.41 Å and 2 K at 2.34 Å, and one F atom has moved 1.0 Å away from it.", "At a charge of +1, DD-RSH-CAM leaves a force of 1.0 eV/Å, net of any in the perfect cell, on an atom, so that state might gain up to some tenths of an eV by relaxing."]}, "run_times": {"this_property": ["Our DFT code, r²SCAN DFPT permittivity and Born charges with their ground state (5 atoms, 128 k-points, further k-points of its own for the field's response): 8 s on 4 vCPUs (AMD EPYC).", "Our DFT code, RPA@r²SCAN dielectric matrix at one q-point with its ground state (5 atoms, 2×2×2 k-mesh, 566 empty bands, 150 eV screening cutoff): 3 s on 4 vCPUs (AMD EPYC).", "Our DFT code, DD-RSH-CAM single point (5 atoms, 5×5×5 k-mesh): 5 s on 16 vCPUs (AMD EPYC).", "Our DFT code, DD-RSH-CAM's screened stand-in single point with band energies (5 atoms, 5×5×5 k-mesh, bands at 1 k-point): 9 s on 16 vCPUs (AMD EPYC).", "Our DFT code, r²SCAN single point (5 atoms, 128 k-points): 5 s on 4 vCPUs (AMD EPYC).", "Our DFT code, HSE06 single point with band energies (5 atoms, 5×5×5 k-mesh, bands at 1 k-point): 14 s on 16 vCPUs (AMD EPYC).", "Our DFT code, r²SCAN single point with band energies (5 atoms, 250 k-points, bands at 4 k-points): 5 s on 4 vCPUs (AMD EPYC).", "Our DFT code, r²SCAN DFPT Γ-point phonons, permittivity and Born charges with their ground state (5 atoms, 128 k-points, further k-points of its own for the field's response): 13 s on 4 vCPUs (AMD EPYC).", "pydefect, finite-size charge corrections, 11 runs: 2 to 3 s each on 4 vCPUs (AMD EPYC), summing to 28 s.", "Its runs, timed or not, include those on the perfect crystal, and the semilocal search for the defect's structures."]}}